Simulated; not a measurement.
{"step": "HF* → F* + H*", "covered_by": "F*, 16 in the cell, or 14.6 a nm²", "face": "Ir(211)", "about": "Part of a network of reactions for the thermal atomic layer deposition of Ir on itself. The slab was cut from the crystal at rev-vdW-DF2's lattice (a = 3.859 Å), and is 8.5 Å thick, with its lowest 50% of atoms held. It has (111) terraces three atoms wide, between (100) steps. In rev-vdW-DF2's tests of this slab with Cl, CO and an adatom, a finer k-mesh than the energies' moved an energy of adsorption by up to 0.008 eV (0.4%), a wider cell (where the site was the same) by 0.009 eV (0.5%), and more held layers by 0.02 eV (1.2%), where the percentages are of those energies' mean size.", "method": "Plane-wave PAW DFT in our DFT code. rev-vdW-DF2 made the structures and vibrations, from starts that learned potentials proposed, and r²SCAN+rVV10, optB88-vdW and RPBE are single points on those structures. optB88-vdW is close kin to rev-vdW-DF2, so their agreement shows little. RPBE has no dispersion, so it binds large fragments too weakly, to the slab and to each other. A star marks what is adsorbed. Energies are electronic, with no zero-point energy unless they say so. PET-MAD ran with D3 dispersion. The slab is Ir72, with its lowest 36 atoms held, in a cell of 1.09 nm² by 25 Å, with a dipole correction. Its k-mesh is 2×2 shifted for structures and 3×3 shifted for energies, which are extrapolated from a Gaussian smearing of 0.2 eV. Each energy had a search for lower electronic states. rev-vdW-DF2's also tested for a magnet, and the other methods have spin only where it found one. In a bond or a structure the slab's atoms are marked (s) and the layer's (l), and z is from the slab's highest atom under the layer alone. Atoms count as bonded within 1.22 times the sum of their covalent radii plus 0.1 Å, and hollows of different stacking aren't told apart. Wavenumbers are with the slab held still, so by the reduced mass the stretch of a bond to one of its atoms is too low, by up to about half where that atom is much the lighter. The layer is held still too, so the stretch of a heavy atom's bond to one of its light atoms can be several times too low. The layer's copies are spectators, and whatever the equation names is added to them. Every structure has that same count, which stay whole on the slab but are arranged anew, and its energy is taken against the layer alone, as its own search arranged it, which needn't be the lowest way. What is added can squeeze the spectators into the rest of a small cell, which can cost more than on a wide face at this coverage. Only a metal atom that is added, bare or in a complex, may bond to spectators, and not if one of its ligands is their like. Any other bond to one counts as another species, and so as another step. Whether such a layer would form, or last at a process's temperature, isn't tested here. Each reactant and product is at its lowest found, in a cell of its own with the whole layer.", "the_layer_alone_in_rev-vdW-DF2": {"copies_by_their_bonds": {"F to 2 Ir": 10, "F to 1 Ir": 6}}, "search": "The learned potential PET-MAD began 18 scans and 40 guesses with the bonds half made, tried tops in 80 further arrangements of the spectators, and refined the lowest. DFT tried 3 of its lowest paths, and a lower one may exist. Moves between sites, of the spectators too, are taken to be faster than the step.", "known_errors": ["Against 15 barriers of small molecules on Ru, Rh, Ir and NiAl, derived from measurements (three are those of functionals that match molecular beams, one of them RPBE), the mean absolute error was 0.41 eV (46% of the mean size) in rev-vdW-DF2, 0.50 (55%) in r²SCAN+rVV10, 0.35 (39%) in optB88-vdW and 0.16 (18%) in RPBE. On average rev-vdW-DF2 put the 7 from the gas 0.56 eV (77%) too low, the 5 splittings on the surface 0.29 eV (31%) too low and the 3 recombinations 0.28 eV (22%) too high. In rev-vdW-DF2, 29 differences between them of over 0.2 eV (0.87 on average) were 58% off, and 86% had the right sign. So rev-vdW-DF2 missed our pass mark (0.2 eV and 25%, with differences under 50% off and 85% right in sign). RPBE met it. Trends between faces are barely tested. No measured case had a halogen, a precursor or a large ligand, or was on Mo or a silicide.", "That check is of clean faces. Among spectators only two values were checked, water's binding among O on Ru and CO's barrier to burning among O on Rh (with 0.44 of a layer, against the measured 0.5), and the mean absolute error was 0.18 eV (20% of the mean size) in rev-vdW-DF2, 0.33 (37%) in r²SCAN+rVV10, 0.18 (21%) in optB88-vdW and 0.27 (30%) in RPBE. These are too few for a pass.", "A lower arrangement may exist. A fragment that is no step's reactant has seldom had such a start.", "Of 161 random states and tops on covered faces, a search twice as long from another seed found one lower by over 0.1 eV for 29 (18%), by 1.12 eV at most, and only a higher one for 25. It found one for 1 of the 2 that had none.", "In 14 random cases with no spin in the narrower cells, VASP's r²SCAN+rVV10 gave the saddles' heights over their two ends within 0.008 eV of this program's on average (1.0% of their mean size), and 0.04 eV at worst."], "outcome": "On the lowest proposed path DFT couldn't converge this step's saddle, so the barrier is only an estimate, which may be too high or too low. The top is no stationary point: DFT relaxed it with its reacting coordinates held where PET-MAD's path was highest, and with springs on any other bond within the adsorbate that was about to part. ", "top_above_the_reactants_eV": {"clean": {"rev-vdW-DF2": 0.32, "r²SCAN+rVV10": 0.32, "optB88-vdW": 0.34, "RPBE": 0.38}}, "top_above_the_free_molecule_eV": {"clean": {"rev-vdW-DF2": 0.04, "r²SCAN+rVV10": -0.07, "optB88-vdW": 0.05, "RPBE": 0.35}}, "top_above_the_products_eV": {"clean": {"rev-vdW-DF2": 1.17, "r²SCAN+rVV10": 1.37, "optB88-vdW": 1.18, "RPBE": 1.1}}, "reaction_energy_eV": {"covered": {"rev-vdW-DF2": 0.93, "r²SCAN+rVV10": 0.7, "optB88-vdW": 0.99, "RPBE": 1.56, "range": "0.86 eV, 82% of their mean size (0.29 eV without RPBE)", "signs": "agree"}, "clean": {"rev-vdW-DF2": -0.85, "r²SCAN+rVV10": -1.05, "optB88-vdW": -0.84, "RPBE": -0.73}}, "in_rev-vdW-DF2": {"apart": {"HF*": "it lies clear of the slab", "F*": "F to 1 Ir", "H*": "H to 1 Ir"}, "at_the_top": {"bonds_to_the_slab_Å": {"F1–Ir(s)": [2.01], "H2–Ir(s)": [1.68]}, "bader_charge_e": -0.22, "bader_charges_e": {"F1": -0.51, "H2": 0.29}, "work_function_eV": {"the_layer_alone": 7.88, "with_it": 7.86}, "wavenumbers_cm-1": "422i 209 358 567 959 1266", "to_the_nearest_spectators_Å": ["H2–F(l) 2.00", "H2–F(l) 2.18", "F1–F(l) 2.55"], "structure_Å": "F1 0.00 0.00 1.09; H2 -0.14 1.45 0.85; Ir(s) 0.42 0.26 -0.86; Ir(s) 0.65 2.71 0.09; F(l) -2.12 1.70 1.03; F(l) 1.82 1.96 1.64; F(l) -2.33 -0.83 0.46"}}, "doubts": ["Some of these results are doubtful; see the notes after them."], "notes_on_the_results": {"doubts": ["In rev-vdW-DF2 2 of 5 starts of HF* didn't stay as they were. The lowest of those bonded to a spectator, or changed or pushed off one, 0.00 eV below the given state."]}, "run_times": ["a search for a fragment's layers with the learned potential PET-MAD (98 atoms): 3,313 s on 16 vCPUs (AMD EPYC).", "anneals by molecular dynamics, and relaxations with a learned potential, and not DFT (88 atoms): 56 s on one shared H100.", "relaxations with a learned potential, and not DFT (88 atoms): 1 s on one shared H100.", "rev-vdW-DF2 relaxation of a slab in our DFT code, 5 runs (88 atoms): 71 to 128 s each on 16 vCPUs (AMD EPYC).", "rev-vdW-DF2 single point on a slab in our DFT code, with a search for lower electronic states, 3 runs (88 to 90 atoms): 56 to 543 s each on 16 vCPUs (AMD EPYC).", "a search for a fragment's poses with the learned potential PET-MAD (74 atoms): 125 s on 16 vCPUs (AMD EPYC).", "a search for a step's saddles with the learned potential PET-MAD, 2 runs (74 to 90 atoms): 857 to 2,017 s each on 16 vCPUs (AMD EPYC, Intel Xeon).", "a search for a fragment's poses among spectators with the learned potential PET-MAD (90 atoms): 626 s on 16 vCPUs (Intel Xeon).", "rev-vdW-DF2 search for a saddle and its ends in our DFT code, with the learned potential PET-MAD choosing the steps (90 atoms): 1,967 s on 16 vCPUs (AMD EPYC).", "r²SCAN+rVV10 single point on a slab in our DFT code, with a search for lower electronic states, 2 runs (88 to 90 atoms): 198 to 460 s each on 16 vCPUs (AMD EPYC, Intel Xeon).", "optB88-vdW single point on a slab in our DFT code, with a search for lower electronic states, 2 runs (88 to 90 atoms): 65 to 119 s each on 16 vCPUs (AMD EPYC, Intel Xeon).", "RPBE single point on a slab in our DFT code, with a search for lower electronic states, 2 runs (88 to 90 atoms): 44 to 63 s each on 16 vCPUs (AMD EPYC).", "rev-vdW-DF2 force constants of an adsorbate by finite differences in our DFT code (90 atoms): 387 s on 16 vCPUs (Intel Xeon)."]}